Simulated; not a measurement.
{"formula": "Ti3NSe3", "space_group": "P2_1/m", "property": "Bader charges", "method": {"name": "r²SCAN, with Bader's analysis of the density", "program": "our DFT code", "known_error": "In our tests on over 100 crystals, our DFT code's and VASP's mean charges of an element differed by 0.01 e in the median, and by about 0.3 e at most, in perchlorates, where our DFT code's match a calculation with all the electrons."}, "notes": ["Sites are numbered by element in the order of the structure's list, and are given only where an element's atoms differ by 0.05 e or more.", "A Bader charge is not an oxidation state: in a salt it's usually smaller, and in an alloy it also counts how the atoms share the space.", "Our own script averages the atoms' charges, and gives any maximum of the density on a bond between two like atoms of a non-metal or metalloid to those atoms.", "Electrons between the atoms, as in an electride, count as an atom's unless the density has a maximum there."], "caution": "The crystal's structure or ground state is in some doubt; see the notes after the results.", "structure": {"cell": {"a": 7.05, "b": 3.396, "c": 10.026, "beta": 91.29}, "sites": [["Ti", "2e", 0.088, 0.25, 0.3993], ["Ti", "2e", 0.1151, 0.25, 0.8166], ["Ti", "2e", 0.6971, 0.25, 0.385], ["N", "2e", 0.1157, 0.25, 0.6128], ["Se", "2e", 0.1325, 0.25, 0.1354], ["Se", "2e", 0.6261, 0.25, 0.6248], ["Se", "2e", 0.6311, 0.25, 0.1374]], "relaxed_in": "r²SCAN", "starting_structure": "a calculated one from the Alexandria database"}, "values": {"mean_charges_e": {"Ti": 1.6, "N": -1.92, "Se": -0.96}, "charges_of_unlike_sites_e": {"Ti1": 1.56, "Ti2": 1.66, "Ti3": 1.58, "Se1": -0.93, "Se2": -1.06, "Se3": -0.9}, "mean_basin_volumes_Å3": {"Ti": 9.6, "N": 12.8, "Se": 26.2}}, "ground_state": {"method": "r²SCAN", "program": "our DFT code", "energy_above_hull_meV_per_atom": 107, "magnetic_order": "antiferromagnetic", "kind_of_order_is_decided_in_this_method": false}, "notes_on_the_results": {"notes": ["The remaining notes are on the crystal's structure and ground state.", "The magnetic order is undecided, since the lowest states are too close to rank with confidence. DFT often gives a metal weak moments that the real one lacks, so this one's may not be real."]}, "run_times": {"this_property": ["Our DFT code, r²SCAN single point with Bader charges (28 atoms, 192 k-points, spin-polarised): 3.4 min on 16 vCPUs (Intel Xeon)."]}}